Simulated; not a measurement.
{"formula": "ZrCrCo", "space_group": "Amm2", "property": "magnetic ground state among collinear orders", "method": {"name": "r²SCAN", "program": "dft", "known_error": "On metals of V to Ni other than oxides and halides in our tests, it told rightly whether a magnet has a net moment or is an antiferromagnet in 82 of 96, made strong magnets' net moments 14% too large on average, and gave moments to 13 of 22 that have no magnetic order. Its competing phases and elements may have used any of our builds. Put on one zero, their energies agreed within 0.13 meV per atom in nine of ten, but about one magnetic run in fifty ended in another state."}, "notes": ["The moments are spins alone, and a site's is that within a sphere whose radius is about 0.4 of its atom's shortest bond.", "A label such as Zr1 counts that element's sites, in the structure's order.", "Moments that are too large can reverse the polarisation's sign, as they do in iron.", "r²SCAN puts the magnetic metals Cr, Fe and Co too low in energy beside many of their compounds, so one that has been made can seem unstable, most of all where that element is among its competing phases.", "In our tests r²SCAN made most magnetic metals' net moments too large, a few by over half. A weak moment can be several times too large, and even a large one may not be real."], "caution": "Some of these results are doubtful; see the notes after them.", "structure": {"cell": {"a": 8.222, "b": 4.914, "c": 8.879}, "sites": [["Zr", "4c", 0.1908, 0, 0], ["Zr", "4c", 0.3183, 0, 0.331], ["Cr", "4c", 0.2598, 0, 0.6638], ["Cr", "4d", 0, 0.2455, 0.251], ["Co", "2a", 0, 0, 0.4964], ["Co", "2b", 0.5, 0, 0.8323], ["Co", "4e", 0.5, 0.2577, 0.578]], "relaxed_in": "r²SCAN", "starting_structure": "a calculated one from the Materials Project"}, "values": {"magnetic_order": "ferrimagnetic", "kind_of_order_is_decided_in_this_method": false, "net_moment_μB_per_formula_unit": 1.56, "magnetisation_T": 0.4, "site_moments_μB": {"Zr1": -0.18, "Zr2": -0.26, "Cr1": 2.1, "Cr2": [2.16, -2.24], "Co1": -0.56, "Co2": 1.27, "Co3": [1.53, 1.36]}, "spin_polarisation_at_fermi_level_percent": -20, "list_of_orders": [{"order": "spins opposed in none of the Co3–Cr1 pairs at 2.45 Å, none of the Co2–Cr1 pairs at 2.46 Å, none of the Co1–Cr2 pairs at 2.47 Å, none of the Co2–Co3 pairs at 2.49 Å, all of the Cr1–Cr2 pairs at 2.50 Å and all of the Co1–Cr1 pairs at 2.59 Å", "energy_meV_per_magnetic_atom": 0}, {"order": "spins opposed in none of the Co3–Cr1 pairs at 2.45 Å, none of the Co2–Cr1 pairs at 2.46 Å, half of the Co1–Cr2 pairs at 2.47 Å, none of the Co2–Co3 pairs at 2.49 Å, half of the Cr1–Cr2 pairs at 2.50 Å and none of the Co1–Cr1 pairs at 2.59 Å", "energy_meV_per_magnetic_atom": 22}, {"order": "spins opposed in all of the Co3–Cr1 pairs at 2.45 Å, none of the Co2–Cr1 pairs at 2.46 Å, none of the Co1–Cr2 pairs at 2.47 Å, all of the Co2–Co3 pairs at 2.49 Å, all of the Cr1–Cr2 pairs at 2.50 Å and all of the Co1–Cr1 pairs at 2.59 Å (0.6 to 1.2 μB on Co)", "energy_meV_per_magnetic_atom": 25}]}, "ground_state": {"method": "r²SCAN", "program": "dft", "energy_above_hull_meV_per_atom": 182}, "notes_on_the_results": {"notes": ["By their coarse meshes of k-points, the list's energies can be several meV off.", "The polarisation is averaged over about 0.1 eV, and is negative since it favours the minority spin.", "The magnetic order is undecided, since the lowest states are too close to rank with confidence. One of them has a net moment of 0.6 μB per formula unit, and the values are for another. Spins are parallel out to 2.38 Å, and opposed in all of the Cr2–Cr2 pairs at 2.41 Å and in none of the Co3–Cr1 pairs at 2.47 Å.", "This is the lowest state found from 72 collinear starts. The list's distances and energies, per Cr or Co atom, are from rougher runs with fewer k-points, on the structure relaxed from parallel spins. The order that ends lowest has none of Co3–Cr1 at 2.45 Å, none of Co2–Cr1 at 2.46 Å, half of Co1–Cr2 at 2.47 Å, none of Co2–Co3 at 2.49 Å, half of Cr1–Cr2 at 2.50 Å and all of Co1–Cr1 at 2.59 Å opposed. With the two compared states relaxed and with the full k-points, this state lies 1.0 meV per Cr or Co atom below the state that parallel spins led to. The order that is lowest in the list ends 1.0 meV per Cr or Co atom above this one. Some spins of a parallel start turned over by themselves, so there is no relaxed parallel state to compare with. The list leaves out further states, from +37 up.", "In its magnetic order, a distortion strains the crystal by up to 0.4% and shifts atoms by up to 0.06 Å, which is averaged out in the structure that is given."]}}